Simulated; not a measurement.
{"formula": "Ac2O2(CN2)", "space_group": "P-3m1", "property": "relaxed structure and formation energy", "method": {"name": "r²SCAN", "program": "dft", "known_error": "On compounds other than oxides and halides in our tests, it missed measured formation enthalpies by 0.06 eV per atom and volumes by 1.6% on average."}, "notes": ["A learned potential took the relaxation's first steps, and DFT finished it. No distortion of lower symmetry was looked for, except any that an order of spins or orbitals brings, so the crystal may be unstable against one.", "The values with spin–orbit coupling rest on a further run, with no atom moved. All the others leave it out.", "The hull is built from a list of measured and predicted phases of these elements, in the same method. Most of those were relaxed by a learned potential and then loosely by DFT, which in a few left the potential's cell as it was.", "The formation energy is relative to fcc Ac, graphite, O₂ molecules and N₂ molecules.", "Actinium has no stable isotope, so this crystal is radioactive.", "The gap in r²SCAN is typically 20 to 30% too narrow, by our tests."], "caution": "Some of these results are doubtful; see the notes after them.", "values": {"formation_energy_eV_per_atom": -2.291, "energy_above_hull_meV_per_atom": 0, "cohesive_energy_eV_per_atom": 6.57, "band_gap_eV": 3.72, "gap_is_direct": false, "least_direct_gap_eV": 3.84, "density_g_per_cm3": 6.81, "volume_Å3_per_atom": 18.34, "magnetic_order": "none", "formation_energy_with_spin_orbit_eV_per_atom": -2.287, "band_gap_with_spin_orbit_eV": 3.64, "least_direct_gap_with_spin_orbit_eV": 3.75, "dimensions_of_bonding": 3, "is_polar": false, "nearest_neighbours_Å": {"C–N": 1.23, "Ac–O": 2.48}, "neighbours": {"Ac": "4 O (1 at 2.48 and 3 at 2.50 Å) and 3 N at 2.81 Å", "C": "2 N at 1.23 Å (180° apart)", "O": "4 Ac (1 at 2.48 and 3 at 2.50 Å)", "N": "1 C at 1.23 Å and 3 Ac at 2.81 Å"}, "shortest_distances_of_other_pairs_Å": {"Ac–Ac": 3.99}, "lowest_mixture_of_other_formulas": [{"formula": "Ac2O(CN2)2", "space_group": "C2/c", "share_of_atoms": 0.643, "formation_energy_eV_per_atom": -1.477, "structure_is_by_analogy": true}, {"formula": "Ac2O3", "space_group": "P-3m1", "share_of_atoms": 0.357, "formation_energy_eV_per_atom": -3.6, "structure_is_from": "the Materials Project"}], "energy_above_that_mixture_meV_per_atom": -56}, "structure": {"cell": {"a": 4.161, "c": 8.562}, "sites": [["Ac", "2d", "1/3", "2/3", 0.3141], ["C", "1a", 0, 0, 0], ["O", "2d", "1/3", "2/3", 0.6039], ["N", "2c", 0, 0, 0.1437]], "relaxed_in": "r²SCAN", "before_relaxation": {"source": "a calculated one, made by putting other elements into a structure from the Materials Project or the Crystallography Open Database and relaxing it with the learned potential PET-OMat", "space_group": "P-3m1", "cell": {"a": 4.165, "c": 8.598}, "sites": [["Ac", "2d", "1/3", "2/3", 0.3143], ["C", "1a", 0, 0, 0], ["O", "2d", "1/3", "2/3", 0.6041], ["N", "2c", 0, 0, 0.1441]]}}, "notes_on_the_results": {"notes": ["Through its 4 O and 3 N, Ac shares edges with 9 Ac. That count leaves out C.", "Another structure of this formula, one built by analogy with a form of Y₂CO₂N₂, in space group P6_3/mmc, lies 3 meV per atom above the crystal, which counts as a tie, and has nearly the same volume.", "The relaxed crystal is itself among the listed phases, one built by analogy with a form of Pr₂CO₂N₂.", "No moments survive from a start with parallel spins.", "The band gap is indirect, from M to Γ. The least direct gap lies at Γ."]}, "run_times": {"relaxation_and_ground_state": ["r²SCAN single point, 3 runs (7 atoms): from 4 s (75 k-points) to 16 s (72 k-points, spin-polarised) on 4 vCPUs (AMD EPYC), summing to 25 s.", "r²SCAN relaxation (7 atoms, 72 k-points, 8 steps): 15 s on 4 vCPUs (AMD EPYC).", "r²SCAN single point with band energies, 3 runs (7 atoms, 72 k-points): from 6 s (bands at 32 k-points) to 9 s (bands at 82 k-points) on 4 vCPUs (AMD EPYC), summing to 21 s.", "r²SCAN+SOC single point with band energies (7 atoms, 75 k-points, bands at 10 k-points): 24 s on 4 vCPUs (AMD EPYC).", "Together these used 5.7 vCPU-minutes."]}}